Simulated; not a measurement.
{"formula": "Ba3Ir2H12", "space_group": "P-3m1", "property": "electric field gradients and quadrupole couplings", "method": {"name": "r²SCAN", "program": "dft", "known_error": "These runs use's own PAW data, which differ from the ground state's."}, "notes": ["The gradients are for atoms at rest. Vzz is the tensor's principal value of largest size. A coupling is the size of eQVzz/h, for the isotope's tabulated quadrupole moment Q (Stone, IAEA, INDC(NDS)-0833, 2021). A site's number counts its element's sites in the structure's order.", "Spin–orbit coupling is left out, which can move the gradients at and beside Ir. In our tests it moved some heavy elements' by next to nothing, and Bi's in Bi₂Se₃ by over half.", "Our tests had no ²H.", "The remaining notes are on the crystal's structure and ground state.", "The gap in r²SCAN is typically 20 to 30% too narrow, by our tests.", "With spin–orbit coupling a gap in r²SCAN is usually too narrow, so it needn't be nearer the real one than the gap without."], "structure": {"cell": {"a": 5.48, "c": 8.887}, "sites": [["Ba", "1a", 0, 0, 0], ["Ba", "2d", "1/3", "2/3", 0.3592], ["Ir", "2d", "1/3", "2/3", 0.7596], ["H", "6i", 0.1867, 0.8133, 0.6528], ["H", "6i", 0.4733, 0.5267, 0.8716]], "relaxed_in": "r²SCAN", "starting_structure": "a calculated one from the Materials Project"}, "values": {"sites": {"Ba1": {"Vzz_1e21_V_per_m2": 4.92, "asymmetry": 0.0, "isotope": "137Ba", "quadrupole_coupling_size_MHz": 28.1, "highest_NQR_line_MHz": 14.0}, "Ba2": {"Vzz_1e21_V_per_m2": 5.26, "asymmetry": 0.0, "isotope": "137Ba", "quadrupole_coupling_size_MHz": 30.0, "highest_NQR_line_MHz": 15.0}, "Ir": {"Vzz_1e21_V_per_m2": -1.01, "asymmetry": 0.0, "Vzz_axis": "along c", "isotope": "191Ir", "quadrupole_coupling_size_MHz": 19.9, "highest_NQR_line_MHz": 9.93}, "H1": {"Vzz_1e21_V_per_m2": 1.09, "asymmetry": 0.19, "isotope": "2H", "quadrupole_coupling_size_MHz": 0.075, "highest_NQR_line_MHz": 0.06}, "H2": {"Vzz_1e21_V_per_m2": 1.21, "asymmetry": 0.01, "isotope": "2H", "quadrupole_coupling_size_MHz": 0.084, "highest_NQR_line_MHz": 0.063}}}, "ground_state": {"method": "r²SCAN", "program": "dft", "energy_above_hull_meV_per_atom": 0, "magnetic_order": "none"}, "notes_on_the_results": {"notes": ["By Löwdin's projections in the DFT code, Ir's d orbitals hold 7.99 electrons, and dxy + dx²−y² − (dxz + dyz)/2 − dz² is −0.01, with z along the axis of Vzz. These counts move charge from anions to cations, so they compare only between sites with like neighbours, and to about 0.03 electron. A positive imbalance makes Vzz more positive, but uneven p orbitals, which aren't counted, often outweigh it.", "The gradient at Ir is less sure than the known error says."]}, "run_times": {"this_property": ["r²SCAN single point with electric field gradients (17 atoms, 240 k-points): 15 s on 4 vCPUs (Intel Xeon).", "r²SCAN single point (17 atoms, 240 k-points): 11 s on 4 vCPUs (AMD EPYC).", "Together these used 1.7 vCPU-minutes."]}}